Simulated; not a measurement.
{"material": "amorphous SiO₂/largely crystalline HfO₂ with an oxide layer of 50% Mg and 50% Sc", "family": "dipole layers between amorphous silica and largely crystalline hafnia", "design": {"dopant": "Sc", "codopant": "Mg", "share": 50}, "added_cations_1e14_per_cm2": {"Mg": 3.63, "Sc": 3.63}, "method": "Learned potentials made this structure. NEP89 quenched the two films, and PET-MAD relaxed them, and then, with every mass set to 25 u, melted the middle of the stack at 5000 K, held it at 3200 K for 4.5 ps, cooled it to 1400 K in 9 ps and then to 100 K, and relaxed it. r²SCAN at 500 eV (PAW, Γ point, dipole correction) then relaxed it for up to 12 steps, towards 0.12 eV/Å. Atoms tagged 0 stayed where the potentials put them, and those tagged 2 moved as one body. The undoped stacks' and crystalline oxides' values were calculated beforehand in the DFT code, with the same PAW files. A threshold shift is the vacuum step of a blank, which is the same stack with a layer of HfO₂, less this stack's.", "check_against_measurements": "This method missed its check: for six elements, differences between mean shifts were 0.32 V off, where 0.25 was allowed and predicting no change gives 0.44. That supports a large change's direction, and not its size. The other quantities are unchecked. Measured with Sc alone, in other stacks: −0.05 V for a whole film of its oxide, with fixed charge taken out (Adachi et al., ECS Transactions 11(4), 157, 2007).", "limits": "There is no silicon channel, gate metal or fixed charge, and the layer was put at the interface by hand. The potentials have no explicit long-range electrostatics. PET-MAD's energies favour large dipoles more than r²SCAN's do, so it probably exaggerates differences between layers. The slab's free faces can set its gap. The melt's height is fixed by an assumed volume for each oxide, which the added thickness mostly repeats.", "note": "This is one small glass. Its step scatters from glass to glass by 0.6 to 1.2 V, depending on the layer, so only the mean of many is a prediction. A state's shares are as the DFT code divides it among the atoms, and another division would give other shares.", "zero_of_the_shifts": "The blank only adds HfO₂ to HfO₂, which should shift nothing, yet its vacuum step lies 0.26 ± 0.05 V from that of the stack with no layer, for an unknown cause. So the zero of these shifts is unsure by about that much, and those from the blank were mostly more negative than the measured ones.", "threshold_shift_of_all_cells_V": {"mean": -0.277, "standard_error": 0.072, "cells": 128, "mean_from_the_stack_with_no_layer": -0.012}, "r2SCAN": {"vacuum_step_hafnia_less_silica_eV": -1.128, "slab_gap_eV": 3.922, "highest_filled_state_shares": {"O": 0.94, "Si": 0.04, "Hf": 0.0, "Mg": 0.01, "Sc": 0.0}, "lowest_empty_state_shares": {"O": 0.39, "Si": 0.0, "Hf": 0.61, "Mg": 0.0, "Sc": 0.01}, "threshold_shift_V": -0.391, "largest_force_left_eV_per_angstrom": 0.114, "dopants": {"Mg": {"effective_coordination_number": 4.05, "oxygen_bond_angstrom": 2.027, "share_of_its_oxygens_on_Si": 0.64, "share_of_its_oxygens_on_Hf": 0.36}, "Sc": {"effective_coordination_number": 5.09, "oxygen_bond_angstrom": 2.102, "share_of_its_oxygens_on_Si": 0.5, "share_of_its_oxygens_on_Hf": 0.56}}, "Si_O_Si_bridges": 40, "oxygens_on_one_Si": 15, "O_O_bonds": 0}, "structure_from_the_learned_potentials": {"cell_angstrom": [10.5, 10.5, 29.0], "elements": "O Si O Si O O O Si O O Si Si O O Si Si O Si O Si O O O O O O Si O O Si Si O Si O O O O O O O O O Si O Si Si Si Si O O O O O O O O Si Si O O O O Si Si O O Si O O O O Si O O Hf O Hf O O O O O O O Hf Hf O Hf O O O O O O O O O O O Hf O Hf O O O Hf Hf O Hf O Hf O O O O Hf O O O O O Hf Hf Hf O Hf O Hf O O O O O Hf Hf O Hf Hf Hf O Hf O Hf O O O O Mg O Sc O Mg O Sc O Mg Mg Sc O O Sc O", "tags": "100110101110011100010110001110011100100000011001011110001000101100111110121121111111111222122111222222212111222122212121222111112221211222211122111111111111111111", "positions_angstrom": [[5.48, 2.474, 12.722], [8.084, 5.656, 6.897], [2.458, 1.23, 8.093], [1.379, 2.026, 11.238], [4.197, 6.268, 10.22], [4.621, 7.228, 5.802], [2.233, 2.965, 10.207], [8.967, 0.831, 7.481], [4.79, 7.035, 15.039], [6.026, 8.362, 11.02], [1.845, 4.731, 15.579], [7.81, 8.662, 7.098], [7.625, 8.585, 8.731], [8.251, 6.97, 10.891], [3.244, 6.258, 11.572], [6.288, 8.889, 9.624], [8.011, 5.58, 8.525], [2.859, 3.557, 6.064], [8.404, 7.239, 6.57], [7.934, 7.414, 12.452], [5.014, 1.647, 7.54], [6.511, 0.74, 14.834], [10.31, 2.434, 11.463], [6.356, 9.006, 6.466], [0.539, 3.223, 8.261], [4.599, 8.04, 8.265], [6.595, 2.134, 11.604], [9.394, 4.683, 10.683], [6.531, 6.884, 13.191], [5.016, 5.669, 6.216], [3.93, 6.607, 8.692], [7.397, 0.718, 11.71], [1.249, 7.361, 9.567], [0.381, 4.302, 16.256], [9.648, 1.973, 6.532], [4.716, 5.544, 7.794], [1.377, 0.603, 10.521], [10.43, 6.488, 9.249], [6.643, 5.344, 6.132], [5.637, 10.237, 9.055], [2.336, 6.854, 8.449], [2.965, 3.714, 7.675], [6.07, 1.26, 8.687], [7.768, 3.224, 12.022], [5.116, 7.644, 13.545], [10.417, 3.417, 6.743], [4.815, 8.59, 6.736], [8.661, 10.39, 12.349], [9.85, 0.458, 8.776], [9.656, 9.926, 11.146], [9.367, 0.71, 13.572], [2.019, 1.96, 12.688], [1.833, 6.958, 11.026], [3.967, 4.629, 5.469], [7.546, 1.38, 8.039], [0.984, 8.976, 9.341], [5.148, 10.408, 14.835], [3.644, 0.997, 6.951], [3.87, 9.921, 6.521], [9.304, 4.615, 6.512], [3.837, 7.37, 12.616], [1.226, 3.705, 5.76], [8.982, 5.982, 9.828], [9.325, 3.663, 11.904], [8.76, 9.914, 6.693], [3.258, 1.998, 5.704], [0.173, 10.222, 9.942], [5.205, 9.254, 13.728], [6.037, 2.164, 10.05], [9.914, 4.03, 13.388], [8.053, 8.984, 12.849], [2.073, 2.758, 8.628], [8.241, 5.326, 15.883], [3.196, 9.045, 21.709], [8.473, 3.722, 17.115], [8.457, 5.258, 18.851], [1.444, 7.93, 21.995], [1.243, 5.142, 19.17], [2.838, 10.126, 18.301], [3.282, 2.167, 17.594], [8.902, 9.24, 16.167], [7.621, 0.498, 17.539], [5.009, 2.375, 19.874], [3.212, 4.838, 12.223], [3.446, 1.229, 19.435], [3.059, 6.25, 19.413], [5.476, 3.995, 15.519], [10.195, 0.018, 23.098], [8.443, 4.115, 23.524], [4.942, 4.114, 23.531], [2.878, 4.71, 16.84], [8.446, 1.309, 23.473], [1.446, 9.369, 23.521], [1.945, 9.117, 16.038], [6.704, 8.186, 18.036], [4.069, 4.674, 19.162], [10.194, 9.045, 21.708], [8.443, 9.367, 23.523], [4.944, 6.558, 23.474], [3.196, 5.265, 23.1], [10.191, 1.268, 21.513], [3.196, 0.014, 23.1], [1.441, 6.559, 23.466], [10.056, 2.71, 18.017], [1.44, 1.31, 23.47], [9.982, 1.283, 19.457], [10.074, 6.314, 19.405], [2.197, 3.572, 14.547], [6.694, 0.016, 23.1], [3.197, 3.795, 21.709], [8.443, 2.679, 21.998], [8.464, 7.664, 19.85], [6.69, 3.796, 21.71], [3.196, 1.268, 21.518], [4.945, 9.366, 23.527], [2.647, 0.532, 16.223], [6.689, 6.519, 21.518], [0.979, 1.331, 15.731], [6.692, 9.047, 21.708], [1.517, 2.142, 19.748], [10.194, 6.517, 21.513], [8.443, 7.93, 21.997], [6.693, 5.264, 23.102], [1.31, 8.686, 17.919], [5.938, 5.657, 17.621], [8.555, 9.206, 18.073], [4.874, 7.479, 19.786], [4.785, 8.88, 18.124], [1.447, 4.117, 23.523], [3.196, 6.518, 21.516], [4.948, 1.309, 23.476], [8.396, 2.516, 19.94], [8.446, 6.556, 23.467], [4.881, 3.897, 17.438], [6.787, 6.512, 19.237], [10.195, 3.793, 21.708], [4.944, 7.928, 21.999], [1.446, 2.679, 21.996], [10.195, 5.265, 23.097], [6.686, 2.979, 17.88], [6.842, 1.336, 19.272], [8.405, 10.473, 19.775], [4.943, 2.678, 22.0], [6.693, 1.27, 21.516], [3.167, 7.5, 17.748], [4.762, 9.762, 16.323], [5.177, 10.442, 19.272], [3.583, 3.194, 13.12], [10.174, 7.507, 17.821], [8.405, 0.484, 15.508], [1.423, 7.722, 19.836], [6.302, 5.84, 15.59], [3.862, 0.912, 14.698], [0.531, 2.311, 14.081], [9.085, 6.688, 13.315], [2.95, 7.431, 15.59], [6.545, 2.704, 14.495], [9.837, 5.681, 14.7], [8.361, 2.572, 15.534], [0.046, 10.168, 18.357], [1.438, 3.487, 17.998], [1.513, 6.215, 15.024]]}, "structure_after_r2SCAN": {"cell_angstrom": [10.5, 10.5, 29.0], "elements": "O Si O Si O O O Si O O Si Si O O Si Si O Si O Si O O O O O O Si O O Si Si O Si O O O O O O O O O Si O Si Si Si Si O O O O O O O O Si Si O O O O Si Si O O Si O O O O Si O O Hf O Hf O O O O O O O Hf Hf O Hf O O O O O O O O O O O Hf O Hf O O O Hf Hf O Hf O Hf O O O O Hf O O O O O Hf Hf Hf O Hf O Hf O O O O O Hf Hf O Hf Hf Hf O Hf O Hf O O O O Mg O Sc O Mg O Sc O Mg Mg Sc O O Sc O", "tags": "100110101110011100010110001110011100100000011001011110001000101100111110121121111111111222122111222222212111222122212121222111112221211222211122111111111111111111", "positions_angstrom": [[5.418, 2.354, 12.569], [8.084, 5.656, 6.897], [2.458, 1.23, 8.093], [1.245, 2.041, 11.235], [4.173, 6.214, 10.215], [4.621, 7.228, 5.802], [2.19, 2.927, 10.219], [8.967, 0.831, 7.481], [4.892, 7.052, 14.862], [5.89, 8.267, 10.937], [1.956, 4.678, 15.517], [7.81, 8.662, 7.098], [7.625, 8.585, 8.731], [8.288, 7.071, 10.825], [3.203, 6.175, 11.542], [6.247, 8.856, 9.587], [8.011, 5.58, 8.525], [2.859, 3.557, 6.064], [8.404, 7.239, 6.57], [8.043, 7.422, 12.402], [5.014, 1.647, 7.54], [6.543, 0.706, 14.55], [10.164, 2.434, 11.202], [6.356, 9.006, 6.466], [0.539, 3.223, 8.261], [4.599, 8.04, 8.265], [6.577, 2.089, 11.51], [9.213, 4.71, 10.69], [6.618, 6.805, 13.041], [5.016, 5.669, 6.216], [3.93, 6.607, 8.692], [7.413, 0.685, 11.522], [1.245, 7.367, 9.558], [0.428, 4.151, 15.968], [9.648, 1.973, 6.532], [4.716, 5.544, 7.794], [1.335, 0.578, 10.594], [10.43, 6.488, 9.249], [6.643, 5.344, 6.132], [5.637, 10.237, 9.055], [2.336, 6.854, 8.449], [2.965, 3.714, 7.675], [6.07, 1.26, 8.687], [7.728, 3.144, 12.128], [5.229, 7.623, 13.349], [10.417, 3.417, 6.743], [4.815, 8.59, 6.736], [8.653, 10.358, 12.213], [9.85, 0.458, 8.776], [9.619, 9.788, 11.054], [9.409, 0.662, 13.395], [1.742, 2.065, 12.736], [1.82, 6.931, 11.018], [3.967, 4.629, 5.469], [7.546, 1.38, 8.039], [0.984, 8.976, 9.341], [5.163, 10.41, 14.513], [3.644, 0.997, 6.951], [3.87, 9.921, 6.521], [9.304, 4.615, 6.512], [3.785, 7.29, 12.639], [1.226, 3.705, 5.76], [8.968, 6.013, 9.804], [9.275, 3.627, 11.844], [8.76, 9.914, 6.693], [3.258, 1.998, 5.704], [0.17, 10.213, 9.927], [5.251, 9.229, 13.432], [6.045, 2.237, 9.977], [9.955, 4.036, 13.26], [7.992, 8.998, 12.793], [2.073, 2.758, 8.628], [8.237, 5.054, 15.512], [3.111, 8.689, 21.245], [8.309, 3.521, 16.881], [8.443, 4.887, 18.518], [1.359, 7.575, 21.53], [1.23, 4.717, 18.848], [2.749, 9.844, 17.825], [3.328, 1.941, 17.245], [8.934, 8.952, 15.79], [7.641, 0.166, 17.174], [4.921, 2.084, 19.426], [3.17, 4.774, 12.227], [3.391, 0.873, 19.009], [3.012, 5.861, 18.871], [5.449, 3.798, 15.183], [10.11, -0.338, 22.633], [8.358, 3.759, 23.059], [4.857, 3.759, 23.067], [2.898, 4.632, 16.884], [8.361, 0.954, 23.008], [1.361, 9.013, 23.057], [1.933, 8.975, 15.521], [6.619, 7.829, 17.562], [4.634, 4.742, 18.92], [10.108, 8.689, 21.244], [8.358, 9.011, 23.059], [4.858, 6.202, 23.01], [3.11, 4.909, 22.635], [10.106, 0.912, 21.049], [3.111, -0.342, 22.636], [1.356, 6.203, 23.002], [9.906, 2.455, 17.683], [1.355, 0.955, 23.006], [9.869, 0.896, 19.006], [10.082, 5.948, 18.961], [2.404, 3.45, 14.637], [6.609, -0.34, 22.636], [3.112, 3.439, 21.244], [8.357, 2.324, 21.533], [8.404, 7.294, 19.375], [6.605, 3.44, 21.246], [3.111, 0.912, 21.053], [4.86, 9.01, 23.063], [2.676, 0.339, 15.873], [6.604, 6.163, 21.054], [1.014, 1.339, 15.836], [6.606, 8.691, 21.243], [1.418, 1.722, 19.273], [10.109, 6.162, 21.049], [8.358, 7.575, 21.533], [6.608, 4.908, 22.637], [1.267, 8.33, 17.378], [6.182, 5.253, 17.126], [8.49, 8.814, 17.691], [4.81, 7.299, 19.356], [4.73, 8.566, 17.65], [1.362, 3.761, 23.059], [3.11, 6.162, 21.052], [4.862, 0.953, 23.012], [8.278, 2.139, 19.496], [8.36, 6.2, 23.003], [4.901, 3.643, 17.112], [6.614, 6.149, 18.836], [10.11, 3.437, 21.244], [4.859, 7.572, 21.534], [1.361, 2.324, 21.532], [10.11, 4.909, 22.632], [6.592, 2.556, 17.437], [6.74, 0.953, 18.869], [8.307, 10.076, 19.386], [4.858, 2.322, 21.536], [6.608, 0.914, 21.052], [3.131, 7.259, 17.335], [4.754, 9.765, 15.982], [5.088, 10.115, 18.848], [3.561, 3.05, 13.096], [10.187, 7.055, 17.284], [8.404, 0.246, 15.239], [1.374, 7.355, 19.336], [6.325, 5.666, 15.199], [3.834, 0.842, 14.321], [0.348, 2.408, 14.269], [9.224, 6.755, 13.234], [2.931, 7.458, 14.704], [6.711, 2.652, 14.186], [9.883, 5.669, 14.634], [8.598, 2.364, 15.26], [-0.021, 9.73, 18.011], [1.311, 2.969, 17.547], [1.59, 6.113, 14.894]]}, "run_times": ["melt and quench of 2 cells with the learned potential PET-MAD, 64 runs (162 atoms): 2,001 to 4,975 s each on 4 vCPUs (AMD EPYC, Intel Xeon).", "r²SCAN relaxation, 128 runs (162 atoms): 108 to 693 s each on 16 vCPUs (AMD EPYC, Intel Xeon).", "HSE06 single point, 4 runs (162 atoms): 415 to 692 s each on 16 vCPUs (AMD EPYC)."]}